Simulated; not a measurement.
{"formula": "MgCrB14", "space_group": "Imma", "property": "orbital make-up of the electronic states", "method": {"name": "r²SCAN, with Löwdin's projections of the states", "program": "our DFT code", "known_error": "In our tests on 61 crystals, our DFT code and VASP agreed within 0.05 eV on a centre and 1 point on a share nine times in ten, but another choice of orbitals often changes a share by 10 to 60% of itself, and typically moves a centre by 0.1 eV, or by 0.3 for an early metal's d and 0.7 for a metal's p."}, "notes": ["Our DFT code projects the states on free atoms' orbitals, made orthogonal by Löwdin's method, and our own script averages over energy, so counts and shares are approximate.", "A shell's centre is the mean energy of the middle 80% of its filled states, over all its element's atoms, and its marks are the means around their 10% and 90% points. Its count includes its share of the bonds, so a formally empty shell has one too.", "Energies are from the Fermi level, and states are counted down to −17 eV. A shell may have gaps between its marks, so its centre is a mean and needn't be a level. Weight in a distant band can pull a mark far out, and the centre too.", "Densities of states are of both spins, and are converged to about 5%, except beside narrow peaks and in dips. Those at the Fermi level are averaged over about 0.1 eV, so beside a steep edge they take in its tail.", "The rest of the states lies in shells that aren't named, such as most elements' outer s, or in no orbital, as between the atoms. Most metals' empty p shells aren't projected on, so their neighbours' counts and shares take in part of that weight.", "The remaining notes are on the crystal's structure and ground state.", "r²SCAN puts the magnetic metals Cr, Fe and Co too low in energy beside many of their compounds, so one that has been made can seem unstable, most of all where that element is among its competing phases.", "r²SCAN can give a metal moments that are too large, or that the real one lacks, and can choose the wrong order."], "values": {"filled_shells": {"Cr 3d": {"electrons_per_atom": 4.9, "centre_eV": -3.0, "lower_mark_eV": -7.6, "upper_mark_eV": -0.6}, "B 2p": {"electrons_per_atom": 2.4, "centre_eV": -6.3, "lower_mark_eV": -12.1, "upper_mark_eV": -2.7}}, "states_at_the_fermi_level_per_eV_per_atom": 0.11, "mean_states_per_eV_per_atom_in_ranges_from_the_fermi_level": {"−1.5 to 0 eV": 0.13, "−0.3 to 0 eV": 0.089, "0 to 0.3 eV": 0.11, "0 to 1.5 eV": 0.16}, "shares_at_the_fermi_level_percent": {"B 2p": 46, "Cr 3d": 45, "the rest": 9}, "states_at_the_fermi_level_per_eV_per_atom_of_its_element": {"Cr 3d": 0.77, "B 2p": 0.056}}, "structure": {"cell": {"a": 5.898, "b": 10.325, "c": 8.129}, "sites": [["Mg", "4e", 0, 0.25, 0.6504], ["Cr", "4c", 0.25, 0.25, 0.25], ["B", "8h", 0, 0.0883, 0.1722], ["B", "8h", 0, 0.1476, 0.3887], ["B", "8h", 0, 0.1668, 0.9681], ["B", "16j", 0.1578, 0.0619, 0.8359], ["B", "16j", 0.247, 0.0809, 0.0448]], "relaxed_in": "r²SCAN", "starting_structure": "a calculated one from the Alexandria database"}, "ground_state": {"method": "r²SCAN", "program": "our DFT code", "energy_above_hull_meV_per_atom": 68, "magnetic_order": "antiferromagnetic"}, "notes_on_the_results": {"notes": ["Within 1.5 eV of the Fermi level the density of states, per eV and atom and averaged over about 0.1 eV, is highest (0.23) at the upper end of that range. Within 1.5 eV of the Fermi level it is lowest (0.004) at −1.45 eV."]}, "run_times": {"this_property": ["Our DFT code, r²SCAN single point with density of states (32 atoms, 8×8×8 k-mesh, 14×14×14 k-mesh for the density of states, spin-polarised): 10 min on 16 vCPUs (Intel Xeon)."]}}